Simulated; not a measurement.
{"material": "amorphous Zr₅₃Ta₃₅Y₁₂ oxide", "family": "amorphous high-κ oxides", "design": {"base": "Zr", "second": "Y", "second_percent": 12, "third": "Ta", "third_percent": 35, "fourth": null, "fourth_percent": 0, "nitrogen": 0}, "nominal_atomic_percent": {"O": 67.9, "Ta": 11.24, "Y": 3.85, "Zr": 17.01}, "method": "One cell of this glass, which learned potentials quenched from the melt and DFT then relaxed. One cell's values scatter about the glass's. Springs kept the hot anions from pairing. So fast a quench leaves more disorder than a real glass has, and the composition may really crystallise or unmix. VASP then calculated the cells in r²SCAN+rVV10 at one k-point, without spin. A cell counts as relaxed if no force is over 0.15 eV/Å. A learned potential proposes how the ions follow a strain or a field, and directions in which it slides are pinned. That can leave one cell's modulus a fifth too high. The moduli are Voigt's averages, an upper bound. Neighbours are counted within 1.32 times the cation's usual distance to its three nearest anions, and their means are over the cations. The mean bond length averages each kind of bond's median. The formation energy is from the elements' crystals and molecules, whose runs had their own cutoff and k-meshes, with no correction. The electrons' responses are plain r²SCAN's. The spectrum is of independent electrons on a finer mesh, with the empty bands raised by HSE06's shift. Tauc's line is fitted where α is 30,000 to 200,000 per cm, and no gap is given where it ends well below the cells' lowest transitions. The index is at 633 nm, from ε∞ in a finite field, with that spectrum's dispersion.", "check_against_measurements": {"summary": "Against measurements on dense films and bulk glasses of oxides and oxynitrides, this method's mean error, and its root-mean-square error in a change, were: density 1% low and 5% (45 cases); Young's modulus 18% low and 21% (29 cases); index 1% high and 3% (34 cases); dielectric constant κ 3% low and 37% (76 cases); Tauc gap 13% low and 23% (31 cases, and 1 with no value). Over amorphous materials of all sorts, they were 1% high and 2% for 50 bond lengths, and 1% high and 13% for 53 coordination numbers. No formation energy or thermal conductivity was compared.", "properties": {"density": {"bar": "met", "least_change_taken_as_resolved": "12%"}, "Young's modulus": {"bar": "missed, with an error in a change of 21% (23% among films), against a bar of 11% and 64% for predicting no change", "least_change_taken_as_resolved": "26%"}, "refractive index": {"bar": "missed, with an error in a change of 4.1% among films, against a bar of 3.5% and 19% for predicting no change", "least_change_taken_as_resolved": "7%"}, "dielectric constant κ": {"bar": "missed, with an error in a change of 37% (45% among films), against a bar of 15% and 90% for predicting no change", "least_change_taken_as_resolved": "57%"}, "Tauc gap": {"bar": "missed, with an error in a change of 23%, against a bar of 9% and 39% for predicting no change", "least_change_taken_as_resolved": "26%"}, "mean bond length": {"bar": "missed, with an error in a change of 2.7% among films, against a bar of 2% and 22% for predicting no change", "least_change_taken_as_resolved": "4%"}, "mean coordination number": {"bar": "missed, with an error in a change of 13% (15% among films), against a bar of 10% and 69% for predicting no change", "least_change_taken_as_resolved": "17%"}}}, "known_limit": "In the comparison with measurements, five of nine films with much La or Zr had a calculated κ of 1.6 to 1.8 times the measured one, though two of LaLuO₃ had a third too little. So a rise in κ that comes from adding either may not be real.", "atoms_in_the_cell": {"O": 65, "Ta": 10, "Y": 4, "Zr": 17}, "density_g_per_cm3": 6.382, "youngs_modulus_gpa": 138.723, "mean_coordination": 6.161, "mean_bond_length_angstrom": 2.103, "formation_energy_ev_per_atom": -3.474, "static_dielectric_constant": 19.288, "refractive_index": 2.143, "tauc_gap_ev": 4.94, "bulk_modulus_gpa": 117.152, "shear_modulus_gpa": 53.247, "electronic_dielectric_constant": 4.426, "hse06_gap_between_levels_at_gamma_ev": 4.821, "failures": [], "structure_from_the_learned_potential": {"cubic_cell_side_angstrom": 10.758, "positions_angstrom": {"O": [[6.967, 7.044, 10.327], [6.403, 7.371, 1.914], [9.334, 5.941, 0.488], [4.879, 5.726, 4.176], [7.168, 9.889, 2.229], [4.57, 2.765, 8.102], [3.566, 10.274, 8.104], [9.257, 3.049, 9.115], [0.057, 8.13, 2.675], [5.675, 4.147, 1.608], [7.719, 5.407, 3.147], [1.255, 5.63, 0.8], [10.39, 4.596, 2.836], [3.118, 3.676, 1.345], [4.08, 5.248, 9.914], [7.321, 9.646, 9.716], [3.385, 7.932, 9.553], [6.676, 7.381, 4.554], [2.495, 1.16, 5.344], [8.714, 4.771, 5.403], [8.884, 9.493, 7.545], [2.738, 7.511, 3.903], [8.34, 3.568, 1.384], [5.199, 9.533, 0.276], [4.866, 8.982, 5.097], [6.861, 4.422, 9.96], [1.873, 10.694, 2.108], [10.673, 7.449, 7.075], [6.735, 3.59, 4.501], [1.901, 8.067, 0.978], [1.229, 9.736, 7.479], [2.295, 4.933, 3.448], [10.408, 0.835, 8.473], [6.326, 1.718, 9.646], [9.007, 8.825, 0.68], [1.126, 2.277, 2.738], [7.805, 2.149, 7.082], [5.908, 7.795, 7.94], [5.113, 1.636, 5.978], [4.147, 3.082, 4.062], [1.212, 9.676, 4.594], [0.778, 10.634, 10.445], [5.06, 1.267, 2.242], [3.922, 6.33, 1.711], [3.258, 1.15, 10.404], [3.839, 9.236, 2.56], [10.651, 4.243, 7.348], [7.971, 6.773, 6.528], [10.087, 0.322, 2.919], [0.431, 5.934, 5.232], [10.246, 0.552, 5.934], [6.917, 0.105, 4.824], [2.562, 7.457, 6.51], [0.452, 3.022, 0.432], [8.983, 5.758, 8.513], [9.11, 0.849, 0.225], [1.55, 6.059, 9.21], [7.89, 1.716, 3.219], [10.217, 2.701, 4.925], [10.735, 8.321, 9.619], [6.1, 10.519, 7.603], [6.108, 5.083, 6.809], [8.884, 9.17, 4.71], [1.849, 2.222, 7.718], [2.898, 4.639, 6.16]], "Ta": [[4.218, 4.455, 2.765], [7.085, 8.713, 0.633], [8.283, 10.568, 3.517], [1.178, 4.074, 2.03], [6.13, 1.618, 7.671], [2.999, 6.438, 0.029], [6.872, 5.566, 5.118], [2.23, 6.06, 5.162], [1.798, 8.838, 2.78], [9.749, 5.793, 6.689]], "Y": [[6.953, 8.913, 6.148], [3.085, 9.749, 5.918], [10.598, 4.685, 9.718], [4.617, 3.215, 10.359]], "Zr": [[1.85, 0.58, 8.823], [3.897, 0.082, 1.288], [0.711, 1.131, 4.381], [8.75, 3.615, 3.571], [7.354, 5.478, 1.107], [9.878, 2.272, 7.145], [5.906, 1.834, 4.053], [8.024, 2.534, 10.484], [9.463, 9.988, 9.473], [3.355, 2.731, 6.396], [0.217, 1.076, 1.139], [4.959, 7.72, 3.454], [1.617, 7.82, 8.323], [6.957, 6.017, 8.452], [10.319, 9.317, 6.17], [10.577, 7.482, 0.774], [5.122, 9.26, 8.987]]}}, "structure_relaxed_by_dft": {"cubic_cell_side_angstrom": 10.736, "positions_angstrom": {"O": [[6.934, 7.032, 10.29], [6.369, 7.313, 1.885], [9.297, 5.925, 0.472], [4.882, 5.727, 4.164], [7.074, 9.796, 2.279], [4.535, 2.75, 8.082], [3.582, 10.303, 8.103], [9.278, 3.027, 9.096], [0.057, 8.108, 2.7], [5.661, 4.135, 1.604], [7.689, 5.39, 3.136], [1.228, 5.656, 0.803], [10.345, 4.629, 2.829], [3.093, 3.715, 1.315], [4.176, 5.303, 9.899], [7.304, 9.622, 9.696], [3.372, 7.941, 9.551], [6.687, 7.388, 4.515], [2.521, 1.146, 5.293], [8.711, 4.762, 5.363], [8.878, 9.454, 7.54], [2.76, 7.504, 3.896], [8.331, 3.546, 1.378], [5.186, 9.533, 0.278], [4.878, 8.986, 5.082], [6.854, 4.389, 9.93], [1.857, 10.697, 2.16], [10.656, 7.426, 7.103], [6.742, 3.568, 4.489], [1.909, 8.067, 0.992], [1.262, 9.699, 7.489], [2.28, 4.932, 3.442], [10.385, 0.802, 8.497], [6.302, 1.702, 9.624], [8.977, 8.803, 0.71], [1.096, 2.295, 2.74], [7.819, 2.107, 7.078], [5.869, 7.772, 7.901], [5.102, 1.623, 5.96], [4.144, 3.097, 4.062], [1.213, 9.636, 4.612], [0.791, 10.568, 10.451], [5.037, 1.287, 2.219], [3.901, 6.324, 1.727], [3.205, 1.195, 10.399], [3.831, 9.244, 2.564], [10.645, 4.261, 7.313], [7.952, 6.767, 6.49], [10.064, 0.302, 2.898], [0.412, 5.987, 5.195], [10.317, 0.541, 5.972], [6.936, 0.126, 4.834], [2.563, 7.446, 6.498], [0.442, 3.038, 0.427], [8.921, 5.72, 8.475], [9.086, 0.834, 0.231], [1.62, 6.004, 9.189], [7.848, 1.686, 3.159], [10.152, 2.642, 4.884], [10.709, 8.253, 9.624], [6.103, 10.49, 7.58], [6.097, 5.047, 6.767], [8.882, 9.16, 4.708], [1.768, 2.192, 7.636], [2.843, 4.63, 6.162]], "Ta": [[4.2, 4.47, 2.749], [7.057, 8.688, 0.635], [8.254, 10.532, 3.492], [1.15, 4.081, 2.024], [6.124, 1.612, 7.645], [2.998, 6.428, 0.021], [6.871, 5.57, 5.079], [2.22, 6.059, 5.149], [1.806, 8.825, 2.795], [9.715, 5.788, 6.657]], "Y": [[6.952, 8.903, 6.136], [3.107, 9.748, 5.927], [10.562, 4.697, 9.687], [4.609, 3.225, 10.328]], "Zr": [[1.835, 0.58, 8.814], [3.87, 0.1, 1.278], [0.728, 1.086, 4.354], [8.732, 3.58, 3.551], [7.335, 5.466, 1.1], [9.91, 2.269, 7.15], [5.886, 1.835, 4.037], [8.007, 2.519, 10.455], [9.443, 9.937, 9.473], [3.341, 2.729, 6.371], [0.214, 1.084, 1.128], [4.965, 7.727, 3.432], [1.609, 7.785, 8.314], [6.896, 5.978, 8.43], [10.316, 9.286, 6.166], [10.557, 7.453, 0.815], [5.123, 9.248, 8.967]]}}, "run_times": ["melt and quench on the learned potential PET-MAD-S 1.6 (with VASP's single points, to correct its pressure), 6 runs (96 to 103 atoms): 3,296 to 4,362 s each on 4 vCPUs (Intel Xeon).", "r²SCAN+rVV10 relaxation in VASP, 6 runs (96 to 103 atoms): 351 to 784 s each on 16 vCPUs (AMD EPYC, Intel Xeon).", "r²SCAN response to a field in VASP, 4 runs (96 to 103 atoms): 1,296 to 3,291 s each on 16 vCPUs (AMD EPYC, Intel Xeon).", "r²SCAN+rVV10 force constants in VASP, 4 runs (96 to 103 atoms): 428 to 856 s each on 16 vCPUs (AMD EPYC, Intel Xeon).", "r²SCAN+rVV10 elastic constants in VASP, 6 runs (96 to 103 atoms): 722 to 1,225 s each on 16 vCPUs (AMD EPYC, Intel Xeon).", "HSE06 levels in VASP, 4 runs (96 to 103 atoms): 195 to 379 s each on 16 vCPUs (AMD EPYC, Intel Xeon).", "r²SCAN optical spectrum in VASP, 4 runs (96 to 103 atoms): 574 to 1,093 s each on 16 vCPUs (AMD EPYC, Intel Xeon)."]}